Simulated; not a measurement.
{"formula": "MgFe2B4", "space_group": "Immm", "property": "magnetic ground state among collinear orders", "method": {"name": "r²SCAN", "program": "dft", "known_error": "On metals of V to Ni other than oxides and halides in our tests, it told rightly whether a magnet has a net moment or is an antiferromagnet in 82 of 96, made strong magnets' net moments 14% too large on average, and gave moments to 13 of 22 that have no magnetic order. Its competing phases and elements may have used any of our builds. Put on one zero, their energies agreed within 0.13 meV per atom in nine of ten, but about one magnetic run in fifty ended in another state."}, "notes": ["The moments are spins alone, and a site's is that within a sphere whose radius is about 0.4 of its atom's shortest bond.", "A label such as B2 counts that element's sites, in the structure's order.", "r²SCAN puts the magnetic metals Cr, Fe and Co too low in energy beside many of their compounds, so one that has been made can seem unstable, most of all where that element is among its competing phases.", "Plain r²SCAN's moments in the antiferromagnetic metals that we tested were about right where the measured ones are large, but 1 to 2 μB too high where those are about 2 μB or less. Plain r²SCAN also gives moments, small or large, to many metals that have no magnetic order."], "caution": "Some of these results are doubtful; see the notes after them.", "structure": {"cell": {"a": 2.993, "b": 3.115, "c": 12.739}, "sites": [["Mg", "2a", 0, 0, 0], ["Fe", "4j", 0.5, 0, 0.1904], ["B", "4i", 0, 0, 0.4277], ["B", "4j", 0.5, 0, 0.3563]], "relaxed_in": "r²SCAN", "starting_structure": "a calculated one from the Alexandria database"}, "values": {"magnetic_order": "antiferromagnetic", "kind_of_order_is_decided_in_this_method": true, "net_moment_μB_per_formula_unit": 0.0, "site_moments_μB": {"Fe": [2.09, -2.09], "B2": [0.05, -0.05]}, "list_of_orders": [{"order": "the ground state's order (spins opposed in none of the Fe–Fe pairs at 2.64 Å, none at 2.99 Å and all at 4.85 Å)", "energy_meV_per_magnetic_atom": -7.7}, {"order": "parallel spins", "energy_meV_per_magnetic_atom": 0}, {"order": "spins opposed in 1/4 of the Fe–Fe pairs at 2.64 Å, none at 2.99 Å and half at 4.85 Å", "energy_meV_per_magnetic_atom": 46}, {"order": "spins opposed in half of the Fe–Fe pairs at 2.64 Å, none at 2.99 Å and all at 4.85 Å", "energy_meV_per_magnetic_atom": 108}, {"order": "spins opposed in all of the Fe–Fe pairs at 2.64 Å, none at 2.99 Å and all at 4.85 Å", "energy_meV_per_magnetic_atom": 158}]}, "ground_state": {"method": "r²SCAN", "program": "dft", "energy_above_hull_meV_per_atom": 74}, "notes_on_the_results": {"notes": ["By their coarse meshes of k-points, the list's energies can be several meV off.", "Spins are parallel out to 4.32 Å, and opposed in all of the Fe–Fe pairs at 4.85 Å and in none at 4.99 Å. The spins form (001) layers 1.5 to 4.9 Å apart, two up and two down.", "This is the lowest state found from 17 collinear starts. The list's distances and energies, per Fe, are from rougher runs with fewer k-points, on the structure relaxed from parallel spins. With the two compared states relaxed and with the full k-points, this state lies 7.8 meV per Fe below parallel spins. The list leaves out further states, from +113 up."]}}